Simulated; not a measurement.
{"formula": "Sc2Zn3Sn3", "space_group": "Pmmm", "property": "Bader charges", "method": {"name": "r²SCAN, with Bader's analysis of the density", "program": "our DFT code", "known_error": "In our tests on over 100 crystals, our DFT code's and VASP's mean charges of an element differed by 0.01 e in the median, and by about 0.3 e at most, in perchlorates, where our DFT code's match a calculation with all the electrons."}, "notes": ["Sites are numbered by element in the order of the structure's list, and are given only where an element's atoms differ by 0.05 e or more.", "A Bader charge is not an oxidation state: in a salt it's usually smaller, and in an alloy it also counts how the atoms share the space.", "Our own script averages the atoms' charges, and gives any maximum of the density on a bond between two like atoms of a non-metal or metalloid to those atoms.", "Electrons between the atoms, as in an electride, count as an atom's unless the density has a maximum there.", "The values leave out spin–orbit coupling.", "The remaining notes are on the crystal's structure and ground state.", "r²SCAN puts grey tin, the reference for Sn, about 0.1 eV per atom too far below white tin, the metal (against the real difference in Mehl et al., arXiv:2010.07168). So a metal's formation energy can be about 0.1 eV too high for each Sn atom, as our fit to measured intermetallics also finds, with a wide scatter. That changes its energy above the hull only where elemental Sn is a competing phase."], "structure": {"cell": {"a": 4.312, "b": 4.345, "c": 8.407}, "sites": [["Sc", "2q", 0, 0, 0.2484], ["Zn", "1e", 0, 0.5, 0], ["Zn", "2t", 0.5, 0.5, 0.2296], ["Sn", "1b", 0.5, 0, 0], ["Sn", "1d", 0.5, 0, 0.5], ["Sn", "1g", 0, 0.5, 0.5]], "relaxed_in": "r²SCAN", "starting_structure": "a calculated one from the Alexandria database"}, "values": {"mean_charges_e": {"Sc": 1.41, "Zn": -0.29, "Sn": -0.65}, "charges_of_unlike_sites_e": {"Zn1": -0.34, "Zn2": -0.27, "Sn1": -0.72, "Sn2": -0.62, "Sn3": -0.6}, "mean_basin_volumes_Å3": {"Sc": 12.2, "Zn": 18.4, "Sn": 26.0}}, "ground_state": {"method": "r²SCAN", "program": "our DFT code", "energy_above_hull_meV_per_atom": 68, "magnetic_order": "none"}, "run_times": {"this_property": ["Our DFT code, r²SCAN single point with Bader charges (8 atoms, 512 k-points): 28 s on 4 vCPUs (AMD EPYC)."]}}